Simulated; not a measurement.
{"property": "adsorption energy beyond DFT", "adsorbate": "AlCl3", "adsorbate_name": "aluminium trichloride", "adsorbate_formula": "AlCl3", "surface": "bare Pt(111)", "series": ["Adsorption of the methylaluminium chlorides on bare Pt(111), changing the number of Cl", "Adsorption of compounds of Al on bare Pt(111), changing the ligands", "Adsorption of AlCl3 on the close-packed faces of bare metals, changing the metal"], "definition": "The energy of the slab with one adsorbate, less those of the relaxed clean slab and the free adsorbate, so that a negative one means binding. It has no zero-point, thermal or spin–orbit term.", "slab": "The slab was cut from the bulk crystal, with 4 atomic layers. The lowest 2 are held at the bulk's places. Its cell has 64 Pt, and one adsorbate on one side, which is 0.94 per nm².", "structures": "A value beyond DFT is from single points on r²SCAN+rVV10's lattice and structures, and not at its own minimum. The structure with the adsorbate is the lowest found in which it stays whole, from poses that learned potentials proposed. Its Al is bonded to 1 Pt of the surface; 2 of its Cl are each bonded to 1 Pt of the surface.", "methods": {"RPA": "Exact exchange and the RPA's correlation on PBEsol's orbitals, with PAW, cutoffs of 570 eV for the orbitals and 200 eV for the response, and the DFT code's own corrections for that cutoff and for the mesh. It takes the whole slab, without spin, in a cell 24 Å high, with a shifted 2×2 mesh, and the free adsorbate in a box. The slab has Fermi–Dirac smearing of 0.1 eV.", "the functionals": "Plane-wave PAW DFT, with a dipole correction and Gaussian smearing of 0.2 eV, extrapolated to none. r²SCAN+rVV10 relaxed the slabs at a cutoff of 570 eV with a Γ-centred 3×3 mesh. rev-vdW-DF2 and vdW-DF2 each relaxed the lowest structure and its references again, with no search of its own (so a looser form may be lower in it) and with the slab scaled to its own lattice, at 510 eV (570 for vdW-DF2). The free adsorbate is in a box, at Γ with 0.01 eV of smearing. The DFT code's cutoffs are the middle of a smooth edge, and its single points have its search for lower electronic states. The slab's runs have no spin."}, "known_errors": {"beyond DFT": "This sort of face and adsorbate is unchecked against measurements. Against 16 measured energies of NH₃ and small organic molecules on Cu, Ag, Au and Pt, RPA erred by 0.12 eV (18%) on average, and missed our marks for changes between like cases; r²SCAN+rVV10 erred by 0.22 eV (31%) in the same cases. In tests of convergence alone, a finer mesh or a higher response cutoff moved the RPA by 0.01 eV (1%) on average.", "the functionals": "Against 16 measured energies of NH₃ and small organic molecules on Cu, Ag, Au and Pt, r²SCAN+rVV10 failed our check. It missed them by 0.22 eV on average (31% of their mean), always binding too strongly, and changes between like cases by 0.22 eV (42%). The other methods' errors in the energies were 11% in rev-vdW-DF2, 34% in vdW-DF2 and 55% in RPBE (4 cases). None of those adsorbates had Al or Cl. Against the RPA on its own structures, on Cu, Ru, Mo and TiN, r²SCAN+rVV10 bound molecules more strongly by 0.42 eV on average (44%, in 38 cases), and atoms and radicals by 0.45 eV (12%, in 17). rev-vdW-DF2 did so by 21% and 13%. In 70 random cases, two searches that were at least as thorough as this one differed by over 0.05 eV in five (by up to 1.2 eV, or about 50%), and in a sixth only one of them found a minimum with the molecule whole. So a lower structure is missed in a few per cent or more. In 25 cases, 1.3 to 2 times the area moved the energy by 0.02 eV on average (1%), and 0.19 at most. On ten metallic faces two more held layers moved CO's and O's energies by 0.06 eV on average (2%), and by 0.13 at most."}, "notes": ["The energies here count from the unsheared slab, with the crystal's own stacking.", "The energies count from a single molecule, but its vapour can be largely dimers or larger clusters, from which it would bind less strongly."], "adsorption_energy_eV": {"RPA": -1.67, "r²SCAN+rVV10": -2.12, "rev-vdW-DF2": -1.79, "vdW-DF2": -1.18}, "agreement": "All the methods agree on the sign.", "structure": {"about": "In Å, from the slab's nearest atom, with z along the outward normal.", "cell_ang": [[11.102, 0.0, 0.0], [-5.551, 9.615, 0.0], [0.0, 0.0, 28.0]], "adsorbate": ["Al 0.76 -0.44 2.23", "Cl 1.14 -2.62 2.47", "Cl 2.84 0.32 2.46", "Cl -0.49 0.28 3.75"], "nearest_atoms_of_the_slab": ["Pt 0.00 0.00 0.00", "Pt 1.39 -2.47 0.02", "Pt 2.84 0.03 0.02", "Pt 4.20 2.42 -0.09", "Pt 0.00 -4.85 -0.09", "Pt 1.39 2.43 -0.08", "Pt -1.40 -2.42 -0.08", "Pt 5.60 -0.01 -0.08", "Pt 2.81 -4.84 -0.08", "Pt 4.22 -2.44 -0.08"]}, "run_times": ["the RPA on PBEsol's orbitals, in the DFT code, 2 runs (64 to 68 atoms): 206 to 220 s each on one H200.", "the RPA on PBEsol's orbitals, for the free adsorbate, in the DFT code (4 atoms): 21 s on one H100."]}